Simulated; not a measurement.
{"formula": "SrCa(OH)2Br2", "space_group": "P3m1", "property": "refractive index and optical absorption", "method": {"name": "r²SCAN by independent particles, moved to HSE06's gap, without excitons, local fields, phonons or spin–orbit coupling", "program": "dft", "known_error": "In our tests on 54 crystals with direct gaps over 1.2 eV, it missed the refractive index measured below the gap by 3% on average, while Abbe numbers were about a quarter too high, and absorption near the edge was often only half the measured."}, "notes": ["The remaining notes are on the crystal's structure and ground state.", "The gap in r²SCAN is typically 20 to 30% too narrow, by our tests."], "caution": "Some of these results are doubtful; see the notes after them.", "structure": {"cell": {"a": 4.064, "c": 10.469}, "sites": [["Sr", "1a", 0, 0, 0], ["Ca", "1b", "1/3", "2/3", 0.5002], ["O", "1c", "2/3", "1/3", 0.4462], ["O", "1c", "2/3", "1/3", 0.9338], ["H", "1c", "2/3", "1/3", 0.3538], ["H", "1c", "2/3", "1/3", 0.8414], ["Br", "1a", 0, 0, 0.6853], ["Br", "1b", "1/3", "2/3", 0.2005]], "relaxed_in": "r²SCAN", "starting_structure": "a calculated one from the Open Quantum Materials Database"}, "values": {"refractive_index_at_long_wavelengths": 1.73, "electronic_permittivity": 2.99, "refractive_index_at_589_nm": 1.76, "refractive_index_at_589_nm_by_polarisation": {"across c": 1.75, "along c": 1.76}, "birefringence_at_long_wavelengths": 0.014, "birefringence_at_589_nm": 0.013, "abbe_number": 41, "onset_of_direct_absorption_at_1_per_μm_eV": 5.77, "onset_above_band_gap_eV": 0.03, "onset_of_direct_absorption_at_10_per_μm_eV": 6.88, "direct_absorption_at_589_nm_per_μm": 0, "efficiency_of_an_ideal_solar_cell_0.5_μm_thick_by_direct_absorption_percent": 0.0}, "ground_state": {"method": "r²SCAN", "program": "dft", "energy_above_hull_meV_per_atom": 12, "magnetic_order": "none"}, "notes_on_the_results": {"notes": ["Every transition is moved up by 0.61 eV, which makes the least direct gap 5.73 eV, as in HSE06. That is also its band gap.", "The transition across r²SCAN's least direct gap, at Γ, is allowed: its Kane energy 2|p|²/m is 4.80 eV, as a mean over polarisations (7.2 across c and 0.00 along c). That is summed over the 2 transitions within about 0.03 eV of the lowest.", "Some polarisation reaches 1 per μm at 5.75 eV, and at 6.68 eV all of them do, a spread of 0.94 eV. By axis, it is first reached at 5.75 eV across c and 6.68 eV along c.", "Up to 13 eV, the mean ε₂, smoothed by 0.1 eV, has peaks of 6.0 at 8.4 eV and 6.2 at 9.0 eV.", "Spin–orbit coupling, which is left out, narrows the least direct gap by 0.17 eV, and may move the onsets by as much.", "The onsets share the error of HSE06's gap. In our tests on crystals other than halides to which it gave 4 to 6 eV, HSE06 missed 14 measured band gaps by 0.4 eV on average, nearly always too narrow, and 28 edges of absorption by as much, either way."]}, "run_times": {"this_property": ["HSE06 single point with band energies (8 atoms, 50 k-points, bands at 2 k-points): 12 s on 16 vCPUs (Intel Xeon).", "r²SCAN single point with independent-particle optics (8 atoms, 144 k-points, 64 bands, k·p interpolation between the k-points): 23 s on 4 vCPUs (Intel Xeon).", "r²SCAN single point with independent-particle optics (8 atoms, 144 k-points, 1 k-point for the optics, 29 empty bands): 11 s on 4 vCPUs (Intel Xeon).", "Together these used 5.5 vCPU-minutes."]}}